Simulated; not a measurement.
{"formula": "FeSi2", "space_group": "Fm-3m", "property": "vacancy", "of": {"defect": "Fe vacancy", "charge": 0}, "method": {"name": "r²SCAN supercell, relaxed in a fixed cell", "program": "dft", "known_error": "In 25 pure metals the vacancy's energy was 0.3 eV from the measured one on average and up to 1.1 eV off; no alloy or metallic compound was checked, and of magnetic compounds only two oxides, whose O vacancies were 0.3 and 0.9 eV too high."}, "notes": ["The remaining notes are on the crystal's structure and ground state.", "r²SCAN puts the magnetic metals Cr, Fe and Co too low in energy beside many of their compounds, so one that has been made can seem unstable, most of all where that element is among its competing phases.", "r²SCAN can give a metal moments that are too large, or that the real one lacks, and can choose the wrong order."], "caution": "The crystal's structure or ground state is in some doubt; see the notes after the results.", "structure": {"cell": {"a": 5.37}, "sites": [["Fe", "4a", 0, 0, 0], ["Si", "8c", 0.25, 0.25, 0.25]], "relaxed_in": "r²SCAN", "starting_structure": "a calculated one from the Materials Cloud three-dimensional crystals database, as copied in the data set Massive Atomic Diversity"}, "values": {"formation_energy_with_its_atom_put_in_its_element_eV": null, "element_as": null, "change_of_net_moment_muB": null}, "ground_state": {"method": "r²SCAN", "program": "dft", "energy_above_hull_meV_per_atom": 205, "magnetic_order": "antiferromagnetic"}, "notes_on_the_results": {"notes": ["Its energy isn't settled. Of the 21 atoms over 5.4 Å away, it moves 2 by more than the 0.5 Å that is allowed. The largest such move is Fe's 0.52 Å, so the supercell may be too small for it, or the crystal unstable. The crystal itself has a lower form, into which the defect lets it relax. With the atom put back, the supercell of 66 atoms relaxes to 40 meV per atom under the crystal, or 2.65 eV in all. There Si has moved furthest, by 0.54 Å, and to within 0.1 Å the space group is P-1. It seems to shift the Fermi level of so small a supercell, which can make its energy far too high. It changes the moments of atoms over 5.4 Å away by up to 1.0 μB, so the supercell has left the crystal's magnetic state. In a supercell of 66 atoms that repeats every 10.0 Å, the calculation gave 0.41 eV for the vacancy, against ferromagnetic bcc Fe (space group Im-3m). The vacancy is set against the supercell relaxed without it, which lies 2.65 eV under the undistorted crystal. The cell's net moment changed by 1.15 μB. A lone vacancy's energy in this crystal may be very different, so nothing here counts as a value. A learned potential (PET-OMat) finds the crystal itself ready to distort, as DFT does, so DFT started from the undistorted crystal. Other minima weren't looked for, and one may be lower.", "The remaining notes are on the crystal's structure and ground state.", "The crystal lies 205 meV per atom above another structure of this formula, a measured one (COD 2106045) in space group Cmce.", "In its magnetic order, a distortion strains the crystal by up to 0.3%, which is averaged out in the structure that is given."]}, "run_times": {"this_property": ["The learned potential PET-OMat, relaxations of a supercell with a vacancy (65 atoms, 1 defect position): 42 s on 16 vCPUs (AMD EPYC).", "r²SCAN relaxation in a fixed cell, 2 runs (3×3×3 k-mesh, spin-polarised): 4.1 min (66 atoms, 10 steps) and 5.3 min (65 atoms, 17 steps) on 16 vCPUs (AMD EPYC).", "r²SCAN single point (6 atoms, 1,980 k-points, spin-polarised): 29 s on 16 vCPUs (AMD EPYC).", "r²SCAN single point (6 atoms, 297 k-points, spin-polarised): 14 s on 4 vCPUs (AMD EPYC 9R45).", "r²SCAN single point, 2 runs (180 k-points, spin-polarised): 14 s (66 atoms) and 15 s (65 atoms) on one H100 GPU.", "Together these used 2.8 vCPU-hours and 29 s of an H100.", "Its runs, timed or not, include those on the perfect crystal, but not any shared ones behind its element's energy."]}}